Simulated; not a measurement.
{"series": "Guests making the same hops into vacancies of amorphous Ru₇₂B₂₈, in which only the guest changes", "guest": "In", "host": "amorphous Ru₇₂B₂₈", "what": "One In atom on a site of Ru, hopping into a vacancy of that site's element beside it. A real glass needn't diffuse by vacancies, which can close up, above all when it's warm.", "method": "Plane-wave PAW DFT in our DFT code, in neutral cells at the host's own lattice, with a Gaussian smearing of 0.1 eV and no vibrational terms. r²SCAN relaxed the atoms to about 0.025 eV/Å, and ran climbing-image elastic bands to 0.06, at the one k-point (¼, ¼, ¼) and without the program's default test that a top has only one unstable direction. Its energies are single points with a search for lower electronic states, on a shifted 2×2×2 mesh, with a smooth cutoff centred on 510 eV, and are extrapolated to no smearing. PBEsol and RPBE have the same structures, scaled to the host's volume in that functional, with no relaxation or search of their own, so a very low barrier can come out negative. They start from r²SCAN's state, or for a foreign guest from V to Ni afresh, with a moment on it.", "search": "The learned potential PET-MAD-S 1.6 tried 24 random vacancies, each with up to three of its nearest like atoms. 24 stayed open at both ends of a hop with a barrier, and each took its easiest such hop. r²SCAN ran 12 of them for the host's own atom, and these are among those that it confirmed. So they aren't a fair sample of all its sites, and probably favour that atom over a guest. A guest starts from that atom's band. The potential also relaxed three bowed paths for it, and r²SCAN ran the lowest that went another way, if that was about as low. Other neighbours' hops, and the vacancy's way back round the guest, weren't tried.", "definitions": "The substitution energy is that of exchanging a host atom for the guest, with both elements as reservoirs. It and the binding count from any lower state to which the host relaxed once its atom was put back (host_settled_by_eV). A vacancy's formation energy is against its own element too. The binding is positive where the guest makes the vacancy cheaper to form. The barrier is the path's top over its start. The activation over the host's own atom is the guest's barrier, less that atom's on the same hop and less the binding. An element's reference is its crystal, relaxed in each functional: body-centred tetragonal In; hexagonal close-packed Ru. A rate is (kT/h) exp(−barrier/kT), with that prefactor assumed, for a guest that is already at the start. It ignores the hop back, and so is no rate of diffusion. Neighbours lie within 0.45 Å of the sum of the two covalent radii. Charges and volumes are Bader's, and are null where the program warned of unstable basins at or beside the guest, and for Be, whose charges proved erratic. Moments are Hirshfeld's, and in a host that is otherwise no magnet a small one on the cell alone may be an artefact. atoms_near lists those within 3.6 Å of the guest, by their x, y and z from it in Å. band is at the one k-point, and gives each image's distance of the guest from its start in Å, and its energy in eV. Of the other bands, an unfinished one was usually stopped as too high, so its top is no saddle, and one to no well ends under 0.05 eV below its top. band's_warnings are the program's own codes. estimated_change_at_a_relaxed_volume_eV comes from the pressures and the bulk modulus, and isn't included in any value.", "lab_check": "This missed its check. In 16 cases in Pd–Cu–Si and Fe–Ni–B glasses, changes between guests in the main method's mean activation over the host's own atom were set against those in measured activation energies of diffusion (as tabulated by Faupel et al., Rev. Mod. Phys., 2003). They were off by a mean of 0.92 eV, or 105% of their measured size, and 20 of the 45 over 0.3 eV had the right sign. No barrier, binding, substitution energy or vacancy's energy was checked by itself.", "known_errors": "Sites differ, and one guest's barriers in one host scatter by a median 60% of their mean. A missed path leaves a barrier too high. Twice as many bowed paths from another seed moved 48 barriers by a mean of 0.000 eV (0.0% of their mean size). Going from the one k-point to the mesh moved 1309 barriers of voids and vacancies by a mean of 0.05 eV (5% of their mean size), and a 3×3×3 mesh then moved 16 voids' barriers by a mean of 0.02 eV (1% of their mean size). VASP's r²SCAN, on the same structures, differed from 23 barriers by a mean of 0.005 eV (0.5% of their mean size). The test of a top's order left 13 voids' barriers unchanged, 12 of them in metallic glasses. Three more, in trial cells of nitrides, gave no comparison, as the repeat found a lower start. No larger cell was tried.", "the_host": {"cells": "3 periodic cells with no surface, chosen from four or five for a low energy and no strong Bragg peak, though so small a cell can be partly ordered or demixed. Learned potentials quenched them from the melt (NEP89, under 1 GPa, at about 10, 40 and 600 K/ps). The learned PET-MAD-S 1.6 annealed each briefly and kept whichever of 270 or more local disturbances, swaps of unlike atoms among them, lowered it, and r²SCAN relaxed it to about zero stress. Such a glass can still settle further, and a deposited film can be more porous, less pure or crystalline.", "atoms_in_a_cell": {"B": 30, "Ru": 78}, "in_r²SCAN_without_spin": {"density_g_cm3": 10.73, "one_cell's_rough_bulk_modulus_GPa": 310, "states_at_the_Fermi_level_per_eV_and_atom": 0.76, "mean_Bader_charges_e": {"B": -0.12, "Ru": 0.05}}}, "over_the_hops": {"on_Ru_sites": {"substitution_energy_eV": {"count": 4, "mean": {"r²SCAN": 0.63, "PBEsol": 0.77, "RPBE": 0.85}, "r²SCAN's_range": [0.28], "r²SCAN's_standard_error": 0.15, "methods'_agreement_beyond_0.05_eV": {"on_each_member's_sign": {"agree": 4, "disagree": 0}, "on_each_pair's_order": {"agree": 5, "disagree": 1}}}, "binding_to_the_vacancy_eV": {"count": 3, "mean": {"r²SCAN": 0.56, "PBEsol": 0.63, "RPBE": 0.57}, "r²SCAN's_range": [0.11, 0.81], "r²SCAN's_standard_error": 0.22, "methods'_agreement_beyond_0.05_eV": {"on_each_member's_sign": {"agree": 3, "disagree": 0}, "on_each_pair's_order": {"agree": 3, "disagree": 0}}}, "barrier_eV": {"count": 1, "mean": {"r²SCAN": 0.35, "PBEsol": 0.33, "RPBE": 0.3}, "methods'_agreement_beyond_0.05_eV": {"on_each_member's_sign": {"agree": 1, "disagree": 0}}}, "activation_over_the_host's_own_atom_eV": {"count": 1, "mean": {"r²SCAN": -1.47, "PBEsol": -1.61, "RPBE": -1.44}, "methods'_agreement_beyond_0.05_eV": {"on_each_member's_sign": {"agree": 1, "disagree": 0}}}}}, "hops": [{"hop": 1, "cell": 1, "between_sites_of": "Ru", "no_barrier": "From both sites the guest relaxed to within 1 Å of one place, so it makes no hop between them.", "no_binding": "The guest's places with and without the vacancy are 2.1 Å apart, so the difference between two sites would count as binding.", "doubts": ["At the start, the guest lies over 1 Å from its place in the hop of the host's own atom."], "substitution_energy_eV": {"PBEsol": 0.99, "RPBE": 1.12}, "barrier_of_the_host's_own_atom_eV": {"r²SCAN": 0.53, "PBEsol": 0.41, "RPBE": 0.45}, "vacancy's_formation_energy_with_no_guest_eV": {"r²SCAN": 1.32, "PBEsol": 1.59, "RPBE": 1.26}, "in_r²SCAN": {"with_no_vacancy": {"distance_from_the_site_Å": 0.2, "neighbours": {"B": {"count": 3, "shortest_Å": 2.38, "mean_Å": 2.5}, "Ru": {"count": 10, "shortest_Å": 2.7, "mean_Å": 2.84}}, "charge_e": 0.72, "volume_Å³": 13.6, "moment_μB": 0.0}, "at_the_start": {"neighbours": {"B": {"count": 1, "shortest_Å": 2.61, "mean_Å": 2.61}, "Ru": {"count": 11, "shortest_Å": 2.76, "mean_Å": 2.95}}, "charge_e": 0.77, "volume_Å³": 15.5, "moment_μB": 0.0, "atoms_near": "B -0.22 1.73 1.94; Ru -1.27 1.53 -1.91; Ru -0.97 -1.23 -2.31; Ru 0.77 -0.25 2.73; Ru 2.03 1.75 1.02; Ru 1.92 -1.93 0.95; Ru -2.71 -1.09 -0.35; B -1.74 -2.02 1.26; Ru 1.60 1.88 -1.64; B -0.03 -2.38 1.79; Ru -0.54 -2.98 -0.24; Ru -0.02 3.05 0.22; Ru 1.39 -0.51 -2.74; B 2.04 -2.01 -1.29; Ru 3.06 -0.21 -0.70; B -2.12 2.70 -0.41"}}}, {"hop": 2, "cell": 1, "between_sites_of": "Ru", "no_barrier": "From both sites the guest relaxed to within 1 Å of one place, so it makes no hop between them.", "substitution_energy_eV": {"r²SCAN": 0.28, "PBEsol": 0.43, "RPBE": 0.51}, "binding_to_the_vacancy_eV": {"r²SCAN": 0.81, "PBEsol": 0.93, "RPBE": 0.82}, "barrier_of_the_host's_own_atom_eV": {"r²SCAN": 0.56, "PBEsol": 0.57, "RPBE": 0.46}, "vacancy's_formation_energy_with_no_guest_eV": {"r²SCAN": 1.85, "PBEsol": 2.08, "RPBE": 1.79}, "in_r²SCAN": {"with_no_vacancy": {"distance_from_the_site_Å": 0.2, "neighbours": {"B": {"count": 2, "shortest_Å": 2.52, "mean_Å": 2.61}, "Ru": {"count": 11, "shortest_Å": 2.61, "mean_Å": 2.83}}, "charge_e": 0.65, "volume_Å³": 13.7, "moment_μB": 0.0}, "at_the_start": {"neighbours": {"B": {"count": 1, "shortest_Å": 2.5, "mean_Å": 2.5}, "Ru": {"count": 9, "shortest_Å": 2.72, "mean_Å": 2.9}}, "charge_e": 0.76, "volume_Å³": 15.5, "moment_μB": 0.0, "atoms_near": "B -1.32 -1.42 -1.58; Ru -0.29 -0.98 2.52; Ru 2.01 1.69 -0.72; Ru 0.20 -0.07 -2.73; Ru -1.93 1.10 1.72; Ru 1.25 1.78 1.79; B 2.74 0.07 0.81; B -1.98 0.15 -2.07; Ru -2.86 -0.67 -0.26; Ru -1.32 -2.70 0.38; B 2.03 -1.45 1.75; Ru -2.08 2.05 -0.97; B 2.17 -0.56 -2.32; Ru -0.29 3.23 0.23; B -0.35 1.10 3.24; Ru 0.05 -2.88 -2.16"}}}, {"hop": 3, "cell": 2, "between_sites_of": "Ru", "no_barrier": "From both sites the guest relaxed to within 1 Å of one place, so it makes no hop between them.", "substitution_energy_eV": {"r²SCAN": 0.48, "PBEsol": 0.59, "RPBE": 0.73}, "binding_to_the_vacancy_eV": {"r²SCAN": 0.75, "PBEsol": 0.76, "RPBE": 0.71}, "barrier_of_the_host's_own_atom_eV": {"r²SCAN": 0.37, "PBEsol": 0.34, "RPBE": 0.35}, "vacancy's_formation_energy_with_no_guest_eV": {"r²SCAN": 1.36, "PBEsol": 1.6, "RPBE": 1.32}, "in_r²SCAN": {"with_no_vacancy": {"distance_from_the_site_Å": 0.0, "neighbours": {"B": {"count": 1, "shortest_Å": 2.46, "mean_Å": 2.46}, "Ru": {"count": 10, "shortest_Å": 2.59, "mean_Å": 2.72}}, "charge_e": 0.66, "volume_Å³": 13.2, "moment_μB": 0.0}, "at_the_start": {"neighbours": {"B": {"count": 1, "shortest_Å": 2.39, "mean_Å": 2.39}, "Ru": {"count": 9, "shortest_Å": 2.63, "mean_Å": 2.77}}, "charge_e": 0.71, "volume_Å³": 14.5, "moment_μB": 0.0, "atoms_near": "B -1.97 0.89 -1.03; Ru -0.40 -2.32 1.17; Ru 1.63 -0.65 2.02; Ru 2.11 0.37 -1.62; Ru -0.24 2.01 -1.83; Ru 1.64 -2.13 -0.52; Ru -2.62 -0.44 0.80; Ru -1.69 2.16 0.65; Ru 2.13 1.84 0.57; Ru 0.42 1.72 2.40; B 0.14 0.18 -3.03; B -2.72 -0.68 -1.32; B -1.81 0.98 2.35; Ru -0.79 -0.54 3.28"}}}, {"hop": 4, "cell": 3, "between_sites_of": "Ru", "doubts": ["Some of these results are doubtful; see the notes after them."], "barrier_eV": {"r²SCAN": 0.35, "PBEsol": 0.33, "RPBE": 0.3}, "end_over_start_eV": {"r²SCAN": -0.09, "PBEsol": -0.14, "RPBE": -0.07}, "substitution_energy_eV": {"r²SCAN": 0.84, "PBEsol": 1.05, "RPBE": 1.04}, "binding_to_the_vacancy_eV": {"r²SCAN": 0.11, "PBEsol": 0.2, "RPBE": 0.17}, "activation_over_the_host's_own_atom_eV": {"r²SCAN": -1.47, "PBEsol": -1.61, "RPBE": -1.44}, "barrier_of_the_host's_own_atom_eV": {"r²SCAN": 1.7, "PBEsol": 1.74, "RPBE": 1.56}, "vacancy's_formation_energy_with_no_guest_eV": {"r²SCAN": 1.11, "PBEsol": 1.45, "RPBE": 1.13}, "log10_of_the_hop's_rate_per_s": {"100 °C": {"r²SCAN": 8.2, "PBEsol": 8.5, "RPBE": 8.9, "spread": 0.7}, "400 °C": {"r²SCAN": 10.6, "PBEsol": 10.7, "RPBE": 10.9, "spread": 0.3}}, "in_r²SCAN": {"with_no_vacancy": {"distance_from_the_site_Å": 0.3, "neighbours": {"B": {"count": 3, "shortest_Å": 2.48, "mean_Å": 2.56}, "Ru": {"count": 10, "shortest_Å": 2.61, "mean_Å": 2.84}}, "charge_e": 0.77, "volume_Å³": 13.5, "moment_μB": 0.0}, "at_the_start": {"neighbours": {"B": {"count": 2, "shortest_Å": 2.39, "mean_Å": 2.44}, "Ru": {"count": 9, "shortest_Å": 2.58, "mean_Å": 2.88}}, "charge_e": 0.76, "volume_Å³": 15.0, "moment_μB": 0.0, "atoms_near": "B -0.56 0.93 -2.13; B 1.89 1.23 1.03; Ru -1.81 -0.70 1.70; Ru 0.74 2.27 -1.15; B 0.11 -1.50 2.26; Ru 1.44 -2.13 -1.03; Ru -2.30 -1.23 -0.99; Ru 2.26 -0.79 1.53; Ru -0.62 -2.78 0.51; Ru 2.80 0.60 -0.80; B 1.88 -0.60 -2.35; Ru 0.10 2.61 1.73; Ru 0.12 0.38 3.27; B -1.35 2.51 -1.98"}, "at_the_top": {"neighbours": {"B": {"count": 1, "shortest_Å": 2.36, "mean_Å": 2.36}, "Ru": {"count": 5, "shortest_Å": 2.51, "mean_Å": 2.75}}, "charge_e": 0.8, "volume_Å³": 15.8, "moment_μB": 0.0, "atoms_near": "B 0.35 0.45 -2.29; Ru -1.12 -1.39 1.76; Ru 1.58 1.73 -1.14; Ru -1.69 -1.88 -0.98; B 2.47 0.66 0.91; Ru 0.79 2.05 1.72; B 0.96 -1.96 1.90; B -0.57 2.00 -2.04; Ru -1.63 0.96 2.51; Ru -1.66 0.17 -2.89; Ru 0.80 -0.23 3.25; Ru -0.22 3.34 -0.38; B -3.06 1.37 0.70; Ru 0.03 -3.40 0.52; Ru 2.09 -2.65 -0.97; Ru 2.95 -1.32 1.52; Ru 3.49 -0.02 -0.82"}, "moving_most_across_the_top": "the guest", "at_the_end": {"neighbours": {"B": {"count": 3, "shortest_Å": 2.46, "mean_Å": 2.51}, "Ru": {"count": 10, "shortest_Å": 2.67, "mean_Å": 2.91}}, "charge_e": 0.83, "volume_Å³": 14.5, "moment_μB": 0.0}, "jump_Å": 2.0, "neighbours_left_behind": 6, "other_atoms_that_moved_over_1_Å": [], "band": [[0.0, 0.0], [0.1, 0.03], [0.3, 0.15], [0.6, 0.31], [0.9, 0.36], [1.3, 0.26], [1.5, 0.19], [1.8, 0.09], [1.9, 0.02], [2.0, -0.03], [2.0, -0.05]], "moved_with_spin": false, "rise_in_the_cell's_pressure_from_start_to_top_GPa": 0.1, "estimated_change_at_a_relaxed_volume_eV": {"barrier": 0.0}}, "notes_on_the_results": {"doubts": ["At the start, a host atom lies over 1 Å from its place in the hop of the host's own atom.", "At the end, a host atom lies over 1 Å from its place in the hop of the host's own atom."]}}], "run_times": ["r²SCAN relaxations and elastic bands in our DFT code, for a hop into a vacancy, 4 runs (107 atoms): 33 to 49 s each on one H200.", "searches for lower electronic states, and single points in r²SCAN, PBEsol and RPBE, in our DFT code, 4 runs (107 atoms): 2,518 to 3,201 s each on 16 vCPUs (AMD EPYC, Intel Xeon).", "a search for paths on the learned potential PET-MAD-S 1.6, 4 runs (107 atoms): 50 to 611 s each on 4 vCPUs (AMD EPYC, Intel Xeon).", "r²SCAN relaxations and elastic bands in our DFT code, for a hop into a vacancy, 4 runs (107 atoms): 16 to 30 s each on one H100.", "searches for lower electronic states, and single points in r²SCAN, PBEsol and RPBE, in our DFT code, 9 runs (107 to 108 atoms): 30 to 91 s each on one H100.", "r²SCAN relaxations in our DFT code, of a guest on the host's site, 4 runs (108 atoms): 146 to 258 s each on 8 vCPUs (AMD EPYC 9755).", "r²SCAN relaxation of an element's crystal in our DFT code, 2 runs (1 to 2 atoms): 12 to 19 s each on 8 vCPUs (AMD EPYC).", "PBEsol relaxation of an element's crystal in our DFT code, 2 runs (1 to 2 atoms): 9 to 16 s each on 8 vCPUs (AMD EPYC).", "RPBE relaxation of an element's crystal in our DFT code, 2 runs (1 to 2 atoms): 8 to 20 s each on 8 vCPUs (AMD EPYC).", "searches for lower electronic states, and single points in r²SCAN, PBEsol and RPBE, in our DFT code, 2 runs (108 atoms): 33 to 41 s each on one H200."]}